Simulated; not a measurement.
{"formula": "Tl2LaPuSe4", "space_group": "P2/m", "property": "refractive index and optical absorption", "method": {"name": "r²SCAN+rVV10 by independent particles, moved to HSE06's gap, without excitons, local fields, phonons or spin–orbit coupling", "program": "dft", "known_error": "We have no test on magnets, and in our tests on 54 other crystals with direct gaps over 1.2 eV, it missed the refractive index measured below the gap by 3% on average."}, "notes": ["Spin–orbit coupling, which is left out, splits a partly filled f shell, and may change the gap and this spectrum markedly.", "The onsets share the error of HSE06's gap. We have no test on such magnets, and in our tests on four magnetic dioxides of actinides HSE06 missed the measured gap by 0.3 eV on average.", "The remaining notes are on the crystal's structure and ground state.", "A partly filled 5f shell has several states in r²SCAN, and a calculation can end in one that is up to 0.1 eV per atom above the lowest, with another gap and another ranking of the magnetic orders.", "r²SCAN puts the filled 5f levels of plutonium too high and the empty ones too low, so the real gap may be much wider than r²SCAN's.", "r²SCAN+rVV10 can choose the wrong magnetic order, or give one to a crystal that really has none."], "caution": "Some of these results are doubtful; see the notes after them.", "structure": {"cell": {"a": 7.507, "b": 4.315, "c": 8.002, "beta": 108.16}, "sites": [["Tl", "1a", 0, 0, 0], ["Tl", "1e", 0.5, 0.5, 0], ["La", "1f", 0, 0.5, 0.5], ["Pu", "1g", 0.5, 0, 0.5], ["Se", "2m", 0.2439, 0, 0.7135], ["Se", "2n", 0.2696, 0.5, 0.2901]], "relaxed_in": "r²SCAN+rVV10", "starting_structure": "a calculated one from the Alexandria database"}, "values": {"refractive_index_at_long_wavelengths": 2.57, "electronic_permittivity": 6.59, "refractive_index_at_589_nm": 2.77, "refractive_index_at_589_nm_by_polarisation": {"nearly perpendicular to the ab plane": 2.69, "at 6° from a": 2.76, "along b": 2.85}, "birefringence_at_long_wavelengths": 0.055, "birefringence_at_589_nm": 0.16, "abbe_number": null, "onset_of_direct_absorption_at_1_per_μm_eV": 2.46, "onset_above_band_gap_eV": 0.44, "onset_of_direct_absorption_at_10_per_μm_eV": 2.52, "direct_absorption_at_589_nm_per_μm": 0, "efficiency_of_an_ideal_solar_cell_0.5_μm_thick_by_direct_absorption_percent": 10.5}, "ground_state": {"method": "r²SCAN+rVV10", "program": "dft", "energy_above_hull_meV_per_atom": 1, "magnetic_order": "antiferromagnetic"}, "notes_on_the_results": {"notes": ["Every transition is moved up by 1.30 eV, which makes the least direct gap 2.21 eV, as in HSE06. The band gap in HSE06 is 2.02 eV, and without phonons nothing is absorbed between the two.", "The transition across r²SCAN+rVV10's least direct gap is forbidden or nearly so: its Kane energy 2|p|²/m is under 0.01 eV. No transition at that point up to 3.0 eV higher has a mean Kane energy of 1 eV.", "Some polarisation reaches 1 per μm at 2.39 eV, and at 2.94 eV all of them do, a spread of 0.55 eV. The first polarisation lies along b and the last at 45° from c, 90° apart. In between, the strongest absorption falls back to 0.38 per μm, at 2.80 eV.", "Up to 9 eV, the mean ε₂, smoothed by 0.1 eV, has peaks of 1.1 at 2.5 eV and 14 at 5.8 eV.", "The mean index rises by 0.0896 from 656 to 486 nm, for an Abbe number of 19.7, which doesn't count, since the crystal absorbs at or near those wavelengths.", "Sunlight (AM1.5G) offers 14.2 mA/cm² above the band gap of 2.02 eV, of which a film 500 nm thick on a mirror, with no reflection at its front, absorbs 6.7 by direct transitions. With only the radiative loss of a perfect absorber with that gap, a film's efficiency would be 10.5%. That is as uncertain as the absorption near the edge.", "The shift exceeds the gap that it corrects, so the strength of the absorption near the edge is uncertain. Where that absorption is strong, the index is uncertain too, even at long wavelengths. In a magnet one shift for all transitions is crude, and those within an ion's own shell, which colour many such crystals, are missing. With Tl and Pu, spin–orbit coupling could lower the edge by anything from almost nothing to about 1.2 eV, and no value from this spectrum is corrected for that. If p, d or f levels of Tl and Pu form a band edge, spin–orbit coupling mixes them, which can brighten a weak or forbidden transition, though not one that parity forbids, and can shrink the spread between polarisations. r²SCAN+rVV10 misplaces the f levels of La and Pu, so the transitions from or to them are unreliable.", "The remaining notes are on the crystal's structure and ground state.", "The ground state's moments on plutonium are the spins alone, without the orbital moments that spin–orbit coupling brings. The real moments on plutonium, and their order, may be quite different, or they may vanish."]}, "run_times": {"this_property": ["HSE06 single point with band energies, 2 runs (16 atoms, 18 k-points, bands at 7 k-points, spin-polarised): 20 to 28 min each on 16 vCPUs (Intel Xeon).", "PBEsol+U single point, 3 runs (16 atoms, 6 k-points, spin-polarised): 20 s to 1.9 min each on 4 vCPUs (Intel Xeon), summing to 3.3 min.", "PBEsol+U search for the lowest filling of the orbitals (16 atoms, 6 k-points, spin-polarised, light settings): 2.5 min on 4 vCPUs (Intel Xeon).", "r²SCAN+rVV10 single point with independent-particle optics, 2 runs (16 atoms, 80 k-points, spin-polarised): 3.8 min (1 k-point for the optics, 74 empty bands) and 86 min (134 empty bands, k·p interpolation between the k-points) on 16 vCPUs (Intel Xeon).", "Together these used 37 vCPU-hours."]}}